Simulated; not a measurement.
{"title": "Co-reactant's ligand exchange, on α-cristobalite SiO₂(101) with 4.9 single silanols per nm²: first TiI₄ binds at O–H and loses I as HI; and in this step H₂O replaces the grafted group's I with OH, releasing HI", "sort": "co-reactant's ligand exchange", "process": "Steps of this sort occur in a co-reactant's half-cycle of atomic layer deposition. These molecules and this surface are one of many combinations that were calculated for comparison, and need not be a working process.", "equation": "O–TiI₃* + H₂O → O–TiI₂(OH)* + HI", "notation": "A star marks what is bound to the surface. The atoms before a grafted atom count the surface's hydrogens that its ligands have taken, and it may be bonded to more.", "surface": "α-cristobalite SiO₂(101) with 4.9 single silanols per nm², carrying the product of O–H* + TiI₄ → O–TiI₃* + HI. Its Ti atom is bonded to one O of the face's own", "molecules": ["TiI₄, titanium tetraiodide", "H₂O, water", "HI, hydrogen iodide"], "series": [{"series": "on several surfaces: first TiI₄ binds at X–H and loses I as HI; and in this step H₂O replaces the grafted group's I with OH, releasing HI", "what_changes": "the surface", "here": "α-cristobalite SiO₂(101) with 4.9 single silanols per nm²"}, {"series": "on α-cristobalite SiO₂(101) with 4.9 single silanols per nm²: first MI₄ binds at O–H and loses I as HI; and in this step H₂O replaces the grafted group's I with OH, releasing HI", "what_changes": "the central atom M", "here": "Ti"}, {"series": "on α-cristobalite SiO₂(101) with 4.9 single silanols per nm²: first TiL₄ binds at O–H and loses L as HL; and in this step H₂O replaces the grafted group's L with OH, releasing HL", "what_changes": "the ligand L", "here": "I"}, {"series": "on α-cristobalite SiO₂(101) with 4.9 single silanols per nm²: first TiI₄ binds at O–H and loses I as HI; and in this step HY replaces the grafted group's I with Y, releasing HI", "what_changes": "the molecule HY", "here": "H₂O"}, {"series": "on α-cristobalite SiO₂(101) with 4.9 single silanols per nm²: first TiI₄ binds at O–H and loses I as HI; and in this step H₂O replaces the grafted group's I with OH, releasing HI, with or without a helper, whose own adsorption counts in energies from the gas", "what_changes": "the helping molecule", "here": "none"}], "method": {"slab": "The slab was cut from the bulk crystal, with two sheets of tetrahedra. Its lowest layers are held at the bulk's places, and their cut bonds are capped with H. Its top was annealed with the learned potential PET-MAD-S 1.6, and r²SCAN+rVV10 then chose among several forms. The cell has r²SCAN+rVV10's own lattice constants. For this record DFT relaxed all but the 40 held atoms of the slab's 115 (TiSi₃₂H₁₅O₆₄I₃), in a periodic cell of 12.86 by 12.86 Å at 99° (1.63 nm²) that is 25 Å high. Any DFT that went into making the slab beforehand, as for its lattice constants, was done in our DFT code, another plane-wave PAW code.", "dft": "Plane-wave PAW DFT in VASP 6.6.1, with a cutoff of 500 eV, the Γ point alone, Gaussian smearing of 0.01 eV and a dipole correction. Each gas is one molecule in a box, at the same cutoff. The PAW datasets are VASP's H_GW, I, O_GW_new, Si and Ti_sv_GW, whose projectors are applied in real space on slabs. Structures were converged on r²SCAN+rVV10's own forces, to 0.03 eV/Å unless a doubt says otherwise, by our optimiser, in which a learned potential only chooses the next point. Each energy is then a single point from a fresh start, with its total moment held at a whole number. Where a closed shell on a slab had orbitals that polarise easily, or a narrow gap, a start with opposed moments was tried too, and a triplet if that won, if the gap was narrow or, in r²SCAN+rVV10, if one atom had filled and empty levels close together. A molecule with a small gap was tried at other total moments. Other methods began from r²SCAN+rVV10's moments, and on a slab kept an open shell's total. The lowest state is given, and that search can miss a lower one. The values in HSE06-D3(BJ), rev-vdW-DF2 and RPBE are such single points on r²SCAN+rVV10's structures, and not those methods' own minima or saddles. RPBE has no dispersion term, so can put a state that dispersion binds, as it does a large adsorbed molecule, far too high. Short launches in RPBE start each run, seed its spins, and print the charges of r²SCAN+rVV10's orbitals, which they then hold still. Their energies and forces, of which VASP can warn, aren't used.", "search": "Paths were searched with the potential PET-MAD (PET-MAD-S 1.6, learned from r²SCAN without spin), with D3(BJ) added. From 8 choices of reacting atoms it relaxed 196 poses with the bonds half made, tried to climb from 20 of them to saddles, and drove the bonds from 20 other starts, and found 22 paths, repeats included. The choices were of these sorts: at the grafted Ti, with the molecule's hydrogen going straight to the I; at the grafted Ti, with the molecule's proton passed on by an OH bonded to one Si. A second learned potential made 148 further searches for saddles and relaxed 200 poses of the adsorbed gas. The path that is given began as the second potential's proposal. 10 of the lowest paths were then tried in DFT. The record gives one that runs downhill from the gas if there is one, and otherwise the lowest, preferring those without side reactions. Each saddle has a negative curvature in DFT, and was followed down on both sides. A lower path, or another reaction altogether, may exist. Any barrier between the gas and the path's start wasn't searched for in DFT.", "clusters": "A value “on a cluster” is the slab's in HSE06-D3(BJ), plus the named method's less HSE06-D3(BJ)'s on H3I3O2Ti, which is cut from each structure around the reacting atoms, with H on its 1 cut bonds. A gas is its own cluster. Those runs are PySCF's, all-electron and scalar-relativistic (X2C), with density fitting and no counterpoise correction. The functionals are in x2c-TZVPPall with added diffuse functions, and the VV10 and rVV10 terms are evaluated on densities that were converged without them. CCSD(T) is on restricted Hartree–Fock orbitals in x2c-TZVPPall, with a frozen core, and without the empty natural orbitals that MP2 and HSE06 hardly fill. MP2 adds those orbitals and the step to x2c-QZVPPall with diffuse functions, without extrapolating. Whatever the cluster leaves out, such as most of a molecule's binding by dispersion, stays the hybrid's. As a test of the cut, the change from r²SCAN+rVV10 to HSE06-D3(BJ) in the barrier differs by 0.02 eV between cluster and slab, or 2% of that value. In six other cases, ωB97M-V's values on a cluster lay a mean 0.07 eV (6%) from its values on the whole slab in our DFT code, mostly binding more, and 0.19 eV (25%) for one adsorption.", "zero_point_terms": "They are harmonic, from the vibrations of 8 atoms at and around the reacting bonds, with all the others held. Each is for r²SCAN+rVV10's own states, and needn't suit a method whose value is between others. DFT's are from central differences of 0.03 Å, which soften the turning of an X–H, so that a free H₂'s or HF's reads up to about 200i cm⁻¹. "}, "known_errors": ["This sort of step missed our check against measurements. Against 4 measured apparent activation energies, of silanes with silica's OH and of water with Al–CH₃, with zero-point terms added, r²SCAN+rVV10 was off by 0.27 eV on average (31% of their mean size), and too low in 2. On the same structures the error was 0.26 eV (30%) in HSE06-D3(BJ), 0.28 eV (33%) in rev-vdW-DF2, 0.48 eV (56%) in RPBE. Of 5 differences over 0.3 eV between those cases, r²SCAN+rVV10 had the right sign in 3, and was off by 0.45 eV (55%) on average. One reference was measured in supercritical CO₂, and one is our slope through two measured rates. No barrier of a metal precursor, or on a nitride, was checked. As a rough test of energies, one molecule's ligand exchanges in r²SCAN+rVV10 released this share of a whole cycle's measured heat, which includes the film's condensation: 72% for Al₂O₃. These checks, and any counts of repeated searches, are from calculations in our DFT code, another code. On our DFT code's structures for 81 cases, VASP's barriers and energies differed from that code's by a mean 0.016 eV in r²SCAN+rVV10 (1.4% of their mean size), by 0.009 eV or less in HSE06-D3(BJ) and RPBE (under 1%), and by 0.031 eV in rev-vdW-DF2 (3%). In the 38 quickest of 64 cases that were repeated whole, r²SCAN+rVV10's values differed by a median 0.013 eV (1%). But three of those searches ended with another path or site, and had values up to fourfold, or 1.5 eV, apart.", "In 97 random steps of this kind, searched with one potential, a second search with twice the tries found a path more than 0.1 eV lower, or one with no barrier, in 16, where barriers averaged 0.9 eV. Three slower ones hadn't ended, and neither search can find a mechanism that wasn't among its routes.", "In our DFT code, a finer k-mesh moved barriers and reaction energies by under 0.01 eV on average (under 1%), and by 0.17 eV at most.", "Energies are electronic ones, extrapolated to no smearing, with no zero-point, thermal or entropy terms and no spin–orbit coupling. They hold for this slab and coverage, and the slab's size wasn't varied for this case."], "reacting_bonds": {"site_and_mechanism": "at the grafted Ti, with the molecule's hydrogen going straight to the I", "bonds_to_form": ["H117–I114", "Ti112–O116"], "bonds_to_break": ["O116–H117"], "bonds_free_to_break_or_stay": ["Ti112–I114"]}, "outcome": "Two saddles were found on the path.", "values": [{"quantity": "barrier", "definition": "The energy of saddle 1 less that of the adsorbed complex. It's the path's largest rise from a minimum to a later saddle. The path itself starts 0.30 eV above the latter, and no barrier between those two was calculated.", "eV": {"r²SCAN+rVV10": 0.94, "CCSD(T) on a cluster": 1.13, "HSE06-D3(BJ)": 0.98, "rev-vdW-DF2": 0.82, "RPBE": 0.61, "ωB97M-V on a cluster": 1.09}, "agreement": "The slab's 3 methods with dispersion span 0.16 eV, or 17% of r²SCAN+rVV10's value.", "zero_point_term_to_add_eV": {"r²SCAN+rVV10": -0.09}}, {"quantity": "saddle's energy from the gas", "definition": "The energy of saddle 1 less that of the reactants apart. It's negative where the saddle lies below the gas's level.", "eV": {"r²SCAN+rVV10": -0.11, "CCSD(T) on a cluster": 0.16, "HSE06-D3(BJ)": -0.01, "rev-vdW-DF2": -0.06, "RPBE": 0.3, "ωB97M-V on a cluster": 0.05}, "agreement": "The slab's 3 methods with dispersion agree on the sign, and span 0.10 eV, or 91% of r²SCAN+rVV10's value. RPBE, without dispersion, has the opposite sign to r²SCAN+rVV10. CCSD(T) on a cluster has the opposite sign to r²SCAN+rVV10. ωB97M-V on a cluster has the opposite sign to r²SCAN+rVV10.", "zero_point_term_to_add_eV": {"r²SCAN+rVV10": 0.04}}, {"quantity": "reverse barrier", "definition": "The energy of saddle 1 less that of the path's end. It's the largest such rise on the way back from the path's end.", "eV": {"r²SCAN+rVV10": 0.27, "CCSD(T) on a cluster": 0.49, "HSE06-D3(BJ)": 0.31, "rev-vdW-DF2": 0.28, "RPBE": 0.37, "ωB97M-V on a cluster": 0.49}, "agreement": "The slab's 3 methods with dispersion span 0.04 eV, or 15% of r²SCAN+rVV10's value.", "zero_point_term_to_add_eV": {"r²SCAN+rVV10": 0.09}}, {"quantity": "largest rise", "definition": "Each method's own largest rise from one state to a later one, between the reactants and the products, among the states that it calculated. In r²SCAN+rVV10 it's from the adsorbed complex to the products apart.", "eV": {"r²SCAN+rVV10": 0.96, "CCSD(T) on a cluster": 1.13, "HSE06-D3(BJ)": 1.05, "rev-vdW-DF2": 0.85, "RPBE": 0.61, "ωB97M-V on a cluster": 1.09}, "agreement": "The slab's 3 methods with dispersion span 0.20 eV, or 21% of r²SCAN+rVV10's value.", "zero_point_term_to_add_eV": {"r²SCAN+rVV10": -0.21}}, {"quantity": "adsorption energy", "definition": "The energy of the adsorbed complex less that of the reactants apart. It's negative where the gas binds, before it reacts. Only places near the reacting sites were searched.", "eV": {"r²SCAN+rVV10": -1.04, "CCSD(T) on a cluster": -0.96, "HSE06-D3(BJ)": -0.99, "rev-vdW-DF2": -0.88, "RPBE": -0.31, "ωB97M-V on a cluster": -1.04}, "agreement": "The slab's 3 methods with dispersion agree on the sign, and span 0.16 eV, or 15% of r²SCAN+rVV10's value. RPBE, without dispersion, has the same sign as r²SCAN+rVV10.", "zero_point_term_to_add_eV": {"r²SCAN+rVV10": 0.13}}, {"quantity": "reaction energy", "definition": "The energy of the products apart less that of the reactants apart. It's negative where the step releases energy. The surface after was relaxed from this path's end, and may not be in its lowest form.", "eV": {"r²SCAN+rVV10": -0.09, "CCSD(T) on a cluster": 0.02, "HSE06-D3(BJ)": 0.06, "rev-vdW-DF2": -0.03, "RPBE": -0.1, "ωB97M-V on a cluster": -0.12}, "agreement": "The slab's 3 methods with dispersion disagree on the sign, and span 0.15 eV. RPBE, without dispersion, has the same sign as r²SCAN+rVV10.", "zero_point_term_to_add_eV": {"r²SCAN+rVV10": -0.08}}, {"quantity": "reaction energy before anything leaves", "definition": "The energy of the path's end less that of the reactants apart.", "eV": {"r²SCAN+rVV10": -0.37, "CCSD(T) on a cluster": -0.32, "HSE06-D3(BJ)": -0.32, "rev-vdW-DF2": -0.34, "RPBE": -0.07, "ωB97M-V on a cluster": -0.44}, "agreement": "The slab's 3 methods with dispersion agree on the sign, and span 0.05 eV, or 14% of r²SCAN+rVV10's value. RPBE, without dispersion, has the same sign as r²SCAN+rVV10.", "zero_point_term_to_add_eV": {"r²SCAN+rVV10": -0.05}}, {"quantity": "desorption energy of what leaves", "definition": "The energy of the products apart less that of the path's end. It includes the surface's relaxation afterwards, and no barrier to it was searched for.", "eV": {"r²SCAN+rVV10": 0.29, "CCSD(T) on a cluster": 0.35, "HSE06-D3(BJ)": 0.38, "rev-vdW-DF2": 0.31, "RPBE": -0.03, "ωB97M-V on a cluster": 0.32}, "agreement": "The slab's 3 methods with dispersion agree on the sign, and span 0.09 eV, or 31% of r²SCAN+rVV10's value.", "zero_point_term_to_add_eV": {"r²SCAN+rVV10": -0.03}}], "rate_constants": {"about": "log₁₀ of rates in s⁻¹ over one saddle at one site, by harmonic transition-state theory. Each takes its method's energies, and r²SCAN+rVV10's quantum vibrations of the atoms that the zero-point terms cover, with those under 50 cm⁻¹ raised to that. The spread is that of the methods with dispersion. It isn't the whole error, since tunnelling, other paths, anharmonic motion and the other atoms' entropy are left out. None is given where a barrier is too low for the theory, or from a molecule that the method binds by under 3kT. They haven't been checked against measurements, and aren't rates of growth or etching.", "tables": [{"of": "From the gas over saddle 1. It's for a free site and an ideal gas at 1 Torr, and holds while adsorbed molecules mostly desorb again. None is given where they would mostly fill the site.", "rates": [{"celsius": 100, "log10_per_second": {"r²SCAN+rVV10": null, "CCSD(T) on a cluster": null, "HSE06-D3(BJ)": null, "rev-vdW-DF2": 1.9, "RPBE": -2.9, "ωB97M-V on a cluster": null}}, {"celsius": 200, "log10_per_second": {"r²SCAN+rVV10": 2.2, "CCSD(T) on a cluster": -0.6, "HSE06-D3(BJ)": 1.2, "rev-vdW-DF2": 1.7, "RPBE": -2.1, "ωB97M-V on a cluster": 0.6}, "spread_in_decades": 2.8}, {"celsius": 300, "log10_per_second": {"r²SCAN+rVV10": 2.0, "CCSD(T) on a cluster": -0.3, "HSE06-D3(BJ)": 1.2, "rev-vdW-DF2": 1.6, "RPBE": -1.6, "ωB97M-V on a cluster": 0.6}, "spread_in_decades": 2.3}, {"celsius": 400, "log10_per_second": {"r²SCAN+rVV10": 1.9, "CCSD(T) on a cluster": -0.1, "HSE06-D3(BJ)": 1.2, "rev-vdW-DF2": 1.5, "RPBE": -1.1, "ωB97M-V on a cluster": 0.7}, "spread_in_decades": 2.0}]}, {"of": "From the adsorbed complex over saddle 1. The molecule can desorb instead, so this doesn't rank gases by how readily they react.", "rates": [{"celsius": 100, "log10_per_second": {"r²SCAN+rVV10": 1.0, "CCSD(T) on a cluster": -1.5, "HSE06-D3(BJ)": 0.4, "rev-vdW-DF2": 2.6, "RPBE": 5.4, "ωB97M-V on a cluster": -1.0}, "spread_in_decades": 4.1}, {"celsius": 200, "log10_per_second": {"r²SCAN+rVV10": 3.4, "CCSD(T) on a cluster": 1.4, "HSE06-D3(BJ)": 3.0, "rev-vdW-DF2": 4.7, "RPBE": 6.9, "ωB97M-V on a cluster": 1.8}, "spread_in_decades": 3.3}, {"celsius": 300, "log10_per_second": {"r²SCAN+rVV10": 5.0, "CCSD(T) on a cluster": 3.4, "HSE06-D3(BJ)": 4.6, "rev-vdW-DF2": 6.0, "RPBE": 7.9, "ωB97M-V on a cluster": 3.7}, "spread_in_decades": 2.6}, {"celsius": 400, "log10_per_second": {"r²SCAN+rVV10": 6.1, "CCSD(T) on a cluster": 4.7, "HSE06-D3(BJ)": 5.8, "rev-vdW-DF2": 7.0, "RPBE": 8.6, "ωB97M-V on a cluster": 5.0}, "spread_in_decades": 2.3}]}, {"of": "Backwards from the path's end over saddle 1. The molecule can desorb instead, so this doesn't rank gases by how readily they react.", "rates": [{"celsius": 100, "log10_per_second": {"r²SCAN+rVV10": 6.9, "CCSD(T) on a cluster": 3.9, "HSE06-D3(BJ)": 6.2, "rev-vdW-DF2": 6.7, "RPBE": null, "ωB97M-V on a cluster": 3.8}, "spread_in_decades": 3.1}, {"celsius": 200, "log10_per_second": {"r²SCAN+rVV10": 7.8, "CCSD(T) on a cluster": 5.4, "HSE06-D3(BJ)": 7.3, "rev-vdW-DF2": 7.7, "RPBE": null, "ωB97M-V on a cluster": 5.4}, "spread_in_decades": 2.4}, {"celsius": 300, "log10_per_second": {"r²SCAN+rVV10": 8.4, "CCSD(T) on a cluster": 6.4, "HSE06-D3(BJ)": 8.0, "rev-vdW-DF2": 8.3, "RPBE": null, "ωB97M-V on a cluster": 6.4}, "spread_in_decades": 2.0}, {"celsius": 400, "log10_per_second": {"r²SCAN+rVV10": 8.8, "CCSD(T) on a cluster": 7.1, "HSE06-D3(BJ)": 8.4, "rev-vdW-DF2": 8.7, "RPBE": null, "ωB97M-V on a cluster": 7.1}, "spread_in_decades": 1.7}]}]}, "notes": ["A separate search over sites and conformers found no product of this equation alone that lies more than 0.05 eV below this path's.", "HSE06-D3(BJ)'s exact exchange is on VASP's coarser grid (PRECFOCK = Fast). "], "states": {"about": "All of these are r²SCAN+rVV10's, unless a key names another method. An atom's number is its place in the cell, and a bonded neighbour is any atom within about 1.3 times the sum of the covalent radii, which at a saddle can be a mere contact. Energies count from the surface before the step, with any arriving gas far away. An imaginary wavenumber is from DFT's curvature along a direction that the optimiser's model gave, so its size is roughly a lower limit. Stiff vibrations are the harmonic ones above 1300 cm⁻¹, of the atoms around the reacting bonds alone. A slab's gap and edges are those of the whole thin slab at its k-points, surface states and underside included, so they aren't the material's own. Where a molecule has no bound empty level, its LUMO is a state of its box. The dipole is the whole cell's, and is positive where its positive end is on top. Bader's charges are from VASP's smooth valence density, in basins that critic2 found, and in tests lay up to 0.23 e from those of our DFT code (about 6% of Si's, and 10% of H's). ", "in_order": [{"state": "the surface before the step", "is": "a minimum", "lengths_Å": {"Ti112–I114": 2.58}, "bonded_neighbours_Å": {"Ti112": "O98 1.76, I113 2.54, I115 2.55, I114 2.58", "I114": "Ti112 2.58"}, "bader_charges_e": {"Ti112": 1.84, "I114": -0.44}, "gap_eV": {"r²SCAN+rVV10": 2.73, "HSE06-D3(BJ)": 3.49}, "band_edges_from_the_vacuum_eV": {"r²SCAN+rVV10": {"highest_filled": -7.04, "lowest_empty": -4.31}, "HSE06-D3(BJ)": {"highest_filled": -7.44, "lowest_empty": -3.95}}, "dipole_e_Å": -0.11}, {"state": "the arriving gas", "is": "a molecule of H₂O", "lengths_Å": {"O116–H117": 0.96}, "stiff_vibrations_per_cm": [1629, 3778, 3882], "bonded_neighbours_Å": {"O116": "H117 0.96, H118 0.96", "H117": "O116 0.96"}, "bader_charges_e": {"O116": -1.25, "H117": 0.62}, "homo_lumo_gap_eV": {"r²SCAN+rVV10": 7.19, "HSE06-D3(BJ)": 7.95}}, {"state": "the adsorbed complex", "is": "a minimum off the path, the lowest that was found with the gas whole, which may lie at another site", "energy_eV": -1.04, "lengths_Å": {"O116–H117": 0.98, "O116–Ti112": 2.16, "H117–O106": 1.83}, "stiff_vibrations_per_cm": [1655, 3393, 3438], "bonded_neighbours_Å": {"O106": "H109 0.97, Si82 1.63", "Ti112": "O98 1.78, O116 2.16, I113 2.61, I115 2.62, I114 2.69", "O116": "H117 0.98, H118 0.98, Ti112 2.16", "H117": "O116 0.98"}, "bader_charges_e": {"O106": -1.49, "Ti112": 1.94, "O116": -1.34, "H117": 0.7, "sum over the atoms from the gas": 0.03}, "gap_eV": {"r²SCAN+rVV10": 1.94, "HSE06-D3(BJ)": 2.73}, "dipole_e_Å": -0.4}, {"state": "the path's start", "is": "a minimum", "energy_eV": -0.74, "lengths_Å": {"H117–I114": 2.74, "Ti112–O116": 2.07, "O116–H117": 0.97, "Ti112–I114": 2.76}}, {"state": "saddle 1", "is": "a saddle", "energy_eV": -0.11, "lengths_Å": {"H117–I114": 2.14, "Ti112–O116": 1.95, "O116–H117": 1.04, "Ti112–I114": 3.83}, "angles_deg": {"O116–H117–I114": 157, "Ti112–I114–H117": 38, "H117–O116–Ti112": 111, "I114–Ti112–O116": 54}, "stiff_vibrations_per_cm": [1507, 2352, 2885], "bonded_neighbours_Å": {"Ti112": "O98 1.76, O116 1.95, I113 2.55, I115 2.56", "I114": "none", "O116": "H118 1.01, H117 1.04, Ti112 1.95", "H117": "O116 1.04"}, "bader_charges_e": {"Ti112": 1.97, "I114": -0.62, "O116": -1.32, "H117": 0.61}, "gap_eV": {"r²SCAN+rVV10": 1.36, "HSE06-D3(BJ)": 2.07}, "dipole_e_Å": -0.63}, {"state": "intermediate 1", "is": "a minimum", "energy_eV": -0.3, "lengths_Å": {"H117–I114": 1.97, "Ti112–O116": 1.87, "O116–H117": 1.14, "Ti112–I114": 4.51}}, {"state": "saddle 2", "is": "a saddle", "energy_eV": -0.31, "lengths_Å": {"H117–I114": 1.85, "Ti112–O116": 1.84, "O116–H117": 1.26, "Ti112–I114": 4.6}, "angles_deg": {"O116–H117–I114": 172, "Ti112–I114–H117": 15, "H117–O116–Ti112": 133, "I114–Ti112–O116": 28}, "imaginary_wavenumber_per_cm": 316, "stiff_vibrations_per_cm": [1348, 2873], "bonded_neighbours_Å": {"Ti112": "O98 1.76, O116 1.84, I113 2.55, I115 2.57", "I114": "H117 1.85", "O116": "H118 1.01, H117 1.26, Ti112 1.84", "H117": "O116 1.26, I114 1.85"}, "bader_charges_e": {"Ti112": 1.99, "I114": -0.43, "O116": -1.2, "H117": 0.38}, "gap_eV": {"r²SCAN+rVV10": 1.88, "HSE06-D3(BJ)": 2.68}, "dipole_e_Å": -0.36}, {"state": "the path's end", "is": "a minimum", "energy_eV": -0.37, "lengths_Å": {"H117–I114": 1.63, "Ti112–O116": 1.77, "O116–H117": 1.97, "Ti112–I114": 4.92}, "stiff_vibrations_per_cm": [2124, 3153], "bonded_neighbours_Å": {"Ti112": "O116 1.77, O98 1.77, I113 2.57, I115 2.60", "I114": "H117 1.63", "O116": "H118 1.00, Ti112 1.77", "H117": "I114 1.63"}, "bader_charges_e": {"Ti112": 2.01, "I114": -0.03, "O116": -1.17, "H117": 0.05}, "gap_eV": {"r²SCAN+rVV10": 3.05, "HSE06-D3(BJ)": 3.87}, "dipole_e_Å": -0.27}, {"state": "the surface after the step", "is": "a minimum", "lengths_Å": {"Ti112–O116": 1.78}, "stiff_vibrations_per_cm": [3369], "bonded_neighbours_Å": {"Ti112": "O98 1.77, O116 1.78, I113 2.57, I115 2.59", "O116": "H118 0.99, Ti112 1.78"}, "bader_charges_e": {"Ti112": 2.0, "O116": -1.19}, "gap_eV": {"r²SCAN+rVV10": 3.16, "HSE06-D3(BJ)": 3.96}, "band_edges_from_the_vacuum_eV": {"r²SCAN+rVV10": {"highest_filled": -7.19, "lowest_empty": -4.03}, "HSE06-D3(BJ)": {"highest_filled": -7.61, "lowest_empty": -3.66}}, "dipole_e_Å": -0.19}, {"state": "the leaving gas", "is": "a molecule of HI", "lengths_Å": {"H117–I114": 1.61}, "stiff_vibrations_per_cm": [2343], "bonded_neighbours_Å": {"I114": "H117 1.61", "H117": "I114 1.61"}, "bader_charges_e": {"I114": 0.04, "H117": -0.04}, "homo_lumo_gap_eV": {"r²SCAN+rVV10": 5.6, "HSE06-D3(BJ)": 6.19}}]}, "structures": {"about": "Positions in Å of the reacting groups and the atoms that hold them, with the vacuum along +z. The slab is periodic in its plane, so two bonded atoms may be printed a cell apart. The minima and saddles are r²SCAN+rVV10's.", "the path's start": "O98 1.24 11.28 13.91; Ti112 1.04 11.64 15.66; I113 1.60 9.42 16.82; I114 0.97 13.69 17.50; I115 -1.60 11.52 15.76; O116 2.98 12.34 15.61; H117 3.31 12.89 16.34; H118 3.73 11.95 15.07", "saddle 1": "O98 1.27 11.26 13.85; Ti112 1.32 11.26 15.60; I113 1.38 8.78 16.17; I114 2.43 14.59 17.15; I115 -0.95 12.08 16.45; O116 3.16 11.77 16.01; H117 3.19 12.73 16.42; H118 3.88 11.66 15.30", "saddle 2": "O98 1.19 11.23 13.81; Ti112 1.42 11.37 15.55; I113 1.63 8.96 16.38; I114 4.00 15.11 16.27; I115 -0.53 12.60 16.69; O116 3.04 12.19 15.84; H117 3.38 13.37 16.11; H118 3.80 11.89 15.24", "the path's end": "O98 1.17 11.22 13.82; Ti112 1.32 11.27 15.59; I113 1.16 8.82 16.35; I114 4.33 15.13 16.08; I115 -0.53 12.72 16.69; O116 2.95 11.88 15.96; H117 3.68 13.66 16.37; H118 3.71 11.74 15.33"}, "run_times": ["search for the lowest product with the learned potential PET-MAD and D3(BJ), 2 runs (117 to 118 atoms): 343 to 512 s each on 16 vCPUs (AMD EPYC, Intel Xeon).", "first guesses at the step's saddles with the learned potential PET-MAD and D3(BJ), 2 runs (117 to 118 atoms): 471 to 524 s each on 16 vCPUs (AMD EPYC).", "relaxations with a learned potential, and not DFT, 3 runs (115 to 118 atoms): 23 to 43 s each on one shared H100.", "checks of the proposed structures with the learned potential PET-MAD and D3(BJ), 3 runs (117 to 118 atoms): 36 to 1,045 s each on 8 vCPUs (AMD EPYC, Intel Xeon).", "search for the step's paths with the learned potential PET-MAD and D3(BJ) (118 atoms): 8,131 s on 16 vCPUs (AMD EPYC).", "searches for saddles and their ends with a learned potential, and not DFT, 3 runs (118 atoms): 15 to 121 s each on one shared H100.", "single points of a molecule or a capped cluster in HSE06-D3(BJ), ωB97M-V, r²SCAN+rVV10, in a triple-zeta basis, in PySCF, 8 runs (2 to 9 atoms): 13 to 157 s each on 8 vCPUs (AMD EPYC, Intel Xeon).", "CCSD(T) of a molecule or a capped cluster in a triple-zeta basis, with MP2 in a quadruple-zeta one, in PySCF, 6 runs (6 to 9 atoms): 379 to 1,786 s each on 16 vCPUs (AMD EPYC, Intel Xeon).", "CCSD(T) of a molecule or a capped cluster in a triple-zeta basis, with MP2 in a quadruple-zeta one, in PySCF, 2 runs (2 to 3 atoms): 9 to 12 s each on 8 vCPUs (AMD EPYC, Intel Xeon)."]}